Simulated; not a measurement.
{"series": "Responses to fields and strains: Fluorite oxides with 1 Ca on cation sites and 1 anion vacancy, in a cell of 32 formula units, as a (111) film at -1% strain", "what_changes": "the host", "about": "These values are gathered from the members' own records, and the series may have further members that aren't given here. A pair of members is compared in the methods that have both. The methods disagree on it if two put it in opposite orders, each by more than any stated margin, and it's otherwise too close to tell if one is within that margin. Signs are counted likewise. A percentage is null where the mean size is within the margin. Agreement between methods doesn't show that they're right.", "quantities": [{"quantity": "the polar phase's static permittivity normal to the film", "methods_and_checks": ["DFT, for one domain at 0 K, from structures that the learned potential PET-MAD proposed. Each functional has its own relaxations. Against measurements, the static permittivity of stress-free cells in r²SCAN+rVV10 had errors of −31 to +145% (8 values) in HfO2 and its alloys and −11 to +27% (6 values) in ZrO2 and its alloys."], "members": [{"member": "Hf0.5Zr0.5O2", "r²SCAN+rVV10": 23.4, "r²SCAN": 24.2, "PBEsol": 24.8, "LDA": 23.4}, {"member": "HfO2", "r²SCAN+rVV10": 21.3, "r²SCAN": 22.1, "PBEsol": 22.7, "LDA": 21.5}, {"member": "ZrO2", "r²SCAN+rVV10": 25.6, "r²SCAN": 26.5, "PBEsol": 26.9, "LDA": 25.2}], "agreement": {"margin": 0.3, "all methods": {"on_each_member's_sign": {"agree": 3, "disagree": 0}, "on_each_pair's_order": {"agree": 3, "disagree": 0}}, "r²SCAN against r²SCAN+rVV10": {"on_each_member's_sign": {"agree": 3, "disagree": 0}, "on_each_pair's_order": {"agree": 3, "disagree": 0}, "mean_difference": 0.833, "mean_absolute_difference_as_percent_of_the_mean_size": 3.6, "mean_absolute_difference_in_changes_between_members_as_percent_of_their_mean_size": 2.3}, "PBEsol against r²SCAN+rVV10": {"on_each_member's_sign": {"agree": 3, "disagree": 0}, "on_each_pair's_order": {"agree": 3, "disagree": 0}, "mean_difference": 1.37, "mean_absolute_difference_as_percent_of_the_mean_size": 5.8, "mean_absolute_difference_in_changes_between_members_as_percent_of_their_mean_size": 2.3}, "LDA against r²SCAN+rVV10": {"on_each_member's_sign": {"agree": 3, "disagree": 0}, "on_each_pair's_order": {"agree": 3, "disagree": 0}, "mean_difference": -0.0667, "mean_absolute_difference_as_percent_of_the_mean_size": 0.9, "mean_absolute_difference_in_changes_between_members_as_percent_of_their_mean_size": 14.0}}}, {"quantity": "the polar phase's e33, in C/m²", "methods_and_checks": ["DFT, for one domain at 0 K, from structures that the learned potential PET-MAD proposed. Each functional has its own relaxations. Signs are for an axis along the polarisation, as counted from the fluorite structure. This quantity wasn't checked against measurements in HfO2 or ZrO2."], "members": [{"member": "Hf0.5Zr0.5O2", "r²SCAN+rVV10": -1.58, "r²SCAN": -1.35, "PBEsol": -1.46, "LDA": -1.72}, {"member": "HfO2", "r²SCAN+rVV10": -1.45, "r²SCAN": -1.28, "PBEsol": -1.37, "LDA": -1.55}, {"member": "ZrO2", "r²SCAN+rVV10": -1.74, "r²SCAN": -1.48, "PBEsol": -1.61, "LDA": -1.92}], "agreement": {"margin": 0.015, "all methods": {"on_each_member's_sign": {"agree": 3, "disagree": 0}, "on_each_pair's_order": {"agree": 3, "disagree": 0}}, "r²SCAN against r²SCAN+rVV10": {"on_each_member's_sign": {"agree": 3, "disagree": 0}, "on_each_pair's_order": {"agree": 3, "disagree": 0}, "mean_difference": 0.22, "mean_absolute_difference_as_percent_of_the_mean_size": 13.8, "mean_absolute_difference_in_changes_between_members_as_percent_of_their_mean_size": 31.0}, "PBEsol against r²SCAN+rVV10": {"on_each_member's_sign": {"agree": 3, "disagree": 0}, "on_each_pair's_order": {"agree": 3, "disagree": 0}, "mean_difference": 0.11, "mean_absolute_difference_as_percent_of_the_mean_size": 6.9, "mean_absolute_difference_in_changes_between_members_as_percent_of_their_mean_size": 17.2}, "LDA against r²SCAN+rVV10": {"on_each_member's_sign": {"agree": 3, "disagree": 0}, "on_each_pair's_order": {"agree": 3, "disagree": 0}, "mean_difference": -0.14, "mean_absolute_difference_as_percent_of_the_mean_size": 8.8, "mean_absolute_difference_in_changes_between_members_as_percent_of_their_mean_size": 27.6}}}, {"quantity": "the polar phase's d33 with its plane clamped, in pm/V", "methods_and_checks": ["DFT, for one domain at 0 K, from structures that the learned potential PET-MAD proposed. Each functional has its own relaxations. Signs are for an axis along the polarisation, as counted from the fluorite structure. This quantity wasn't checked against measurements in HfO2 or ZrO2."], "members": [{"member": "Hf0.5Zr0.5O2", "r²SCAN+rVV10": -2.87, "r²SCAN": -3.08, "PBEsol": -2.77, "LDA": -2.44}, {"member": "HfO2", "r²SCAN+rVV10": -2.41, "r²SCAN": -2.66, "PBEsol": -2.41, "LDA": -2.05}, {"member": "ZrO2", "r²SCAN+rVV10": -3.23, "r²SCAN": -3.45, "PBEsol": -3.09, "LDA": -2.75}], "agreement": {"margin": 0.05, "all methods": {"on_each_member's_sign": {"agree": 3, "disagree": 0}, "on_each_pair's_order": {"agree": 3, "disagree": 0}}, "r²SCAN against r²SCAN+rVV10": {"on_each_member's_sign": {"agree": 3, "disagree": 0}, "on_each_pair's_order": {"agree": 3, "disagree": 0}, "mean_difference": -0.227, "mean_absolute_difference_as_percent_of_the_mean_size": 8.0, "mean_absolute_difference_in_changes_between_members_as_percent_of_their_mean_size": 4.9}, "PBEsol against r²SCAN+rVV10": {"on_each_member's_sign": {"agree": 3, "disagree": 0}, "on_each_pair's_order": {"agree": 3, "disagree": 0}, "mean_difference": 0.08, "mean_absolute_difference_as_percent_of_the_mean_size": 2.8, "mean_absolute_difference_in_changes_between_members_as_percent_of_their_mean_size": 17.1}, "LDA against r²SCAN+rVV10": {"on_each_member's_sign": {"agree": 3, "disagree": 0}, "on_each_pair's_order": {"agree": 3, "disagree": 0}, "mean_difference": 0.423, "mean_absolute_difference_as_percent_of_the_mean_size": 14.9, "mean_absolute_difference_in_changes_between_members_as_percent_of_their_mean_size": 14.6}}}, {"quantity": "the tetragonal phase's static permittivity normal to the film, with its fourfold axis at about 55° to the film's normal", "methods_and_checks": ["DFT, for one domain at 0 K, from structures that the learned potential PET-MAD proposed. Each functional has its own relaxations. Against measurements, the static permittivity of stress-free cells in r²SCAN+rVV10 had errors of −31 to +145% (8 values) in HfO2 and its alloys and −11 to +27% (6 values) in ZrO2 and its alloys."], "members": [{"member": "Hf0.5Zr0.5O2", "note": "In every method the tetragonal cell has distorted with the cell's own period, and only 37 to 41% of the Hf and Zr that could have eight bonds keep them. That can halve its permittivity.", "r²SCAN+rVV10": 29.4, "r²SCAN": 30.0, "PBEsol": 30.5, "LDA": 29.6}, {"member": "HfO2", "note": "In every method the tetragonal cell has distorted with the cell's own period, and only 33 to 44% of the Hf and Zr that could have eight bonds keep them. That can halve its permittivity.", "r²SCAN+rVV10": 37.2, "r²SCAN": 37.0, "PBEsol": 36.8, "LDA": 32.3}, {"member": "ZrO2", "r²SCAN+rVV10": 57.6, "r²SCAN": 73.3, "PBEsol": 61.3, "LDA": 43.6}], "agreement": {"margin": 0.4, "all methods": {"on_each_member's_sign": {"agree": 3, "disagree": 0}, "on_each_pair's_order": {"agree": 3, "disagree": 0}}, "r²SCAN against r²SCAN+rVV10": {"on_each_member's_sign": {"agree": 3, "disagree": 0}, "on_each_pair's_order": {"agree": 3, "disagree": 0}, "mean_difference": 5.37, "mean_absolute_difference_as_percent_of_the_mean_size": 13.3, "mean_absolute_difference_in_changes_between_members_as_percent_of_their_mean_size": 56.4}, "PBEsol against r²SCAN+rVV10": {"on_each_member's_sign": {"agree": 3, "disagree": 0}, "on_each_pair's_order": {"agree": 3, "disagree": 0}, "mean_difference": 1.47, "mean_absolute_difference_as_percent_of_the_mean_size": 4.2, "mean_absolute_difference_in_changes_between_members_as_percent_of_their_mean_size": 14.5}, "LDA against r²SCAN+rVV10": {"on_each_member's_sign": {"agree": 3, "disagree": 0}, "on_each_pair's_order": {"agree": 3, "disagree": 0}, "mean_difference": -6.23, "mean_absolute_difference_as_percent_of_the_mean_size": 15.4, "mean_absolute_difference_in_changes_between_members_as_percent_of_their_mean_size": 50.4}}}, {"quantity": "the monoclinic phase's static permittivity normal to the film, with its long axis (when stress-free) at about 55° to the film's normal, its twofold axis at about 55° to the film's normal and the normal within its acute angle", "methods_and_checks": ["DFT, for one domain at 0 K, from structures that the learned potential PET-MAD proposed. Each functional has its own relaxations. Against measurements, the static permittivity of stress-free cells in r²SCAN+rVV10 had errors of −31 to +145% (8 values) in HfO2 and its alloys and −11 to +27% (6 values) in ZrO2 and its alloys."], "members": [{"member": "Hf0.5Zr0.5O2", "note": "In every method the monoclinic cell lies 34 to 41% of the way from the pure phase to the tetragonal phase, so its permittivity can be far from an undistorted one's.", "r²SCAN+rVV10": 22.4, "r²SCAN": 21.6, "PBEsol": 22.2}, {"member": "HfO2", "note": "In every method the monoclinic cell lies 28 to 32% of the way from the pure phase to the tetragonal phase, so its permittivity can be far from an undistorted one's.", "r²SCAN+rVV10": 19.7, "r²SCAN": 19.9, "PBEsol": 20.4, "LDA": 19.7}], "agreement": {"margin": 0.2, "all methods": {"on_each_member's_sign": {"agree": 2, "disagree": 0}, "on_each_pair's_order": {"agree": 1, "disagree": 0}}, "r²SCAN against r²SCAN+rVV10": {"on_each_member's_sign": {"agree": 2, "disagree": 0}, "on_each_pair's_order": {"agree": 1, "disagree": 0}, "mean_difference": -0.3, "mean_absolute_difference_as_percent_of_the_mean_size": 2.4, "mean_absolute_difference_in_changes_between_members_as_percent_of_their_mean_size": 37.0}, "PBEsol against r²SCAN+rVV10": {"on_each_member's_sign": {"agree": 2, "disagree": 0}, "on_each_pair's_order": {"agree": 1, "disagree": 0}, "mean_difference": 0.25, "mean_absolute_difference_as_percent_of_the_mean_size": 2.1, "mean_absolute_difference_in_changes_between_members_as_percent_of_their_mean_size": 33.3}}}]}